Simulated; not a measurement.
{"formula": "RbSc(SeO3)2", "space_group": "P6_3mc", "property": "infrared spectrum", "method": {"name": "r²SCAN, from the harmonic vibrations at Γ and the Born charges", "program": "dft", "known_error": "In our tests of r²SCAN on 200 measured infrared and Raman lines of 41 crystals, half of the frequencies were within 1.6% and nine in ten within 7%, soft ones worst, but no intensity was compared with a measurement."}, "notes": ["By symmetry, the optical modes are 10E2, seen in Raman spectra alone; 7A1 + 9E1, seen in both Raman and infrared spectra; and 2A2 + 8B1 + 2B2, seen in neither.", "Only a few kinds of bond are examined in naming a mode's motion, so it may also stretch others.", "The lines are at their harmonic, transverse frequencies. Stability away from Γ wasn't calculated. Intensities are areas, averaged over directions and for a mole of the formula as it's written. A relative one has the largest as 100, and is null where symmetry forbids the line. Brackets give the direction of the field that is absorbed. Only the main shares of the kinetic energy are given.", "The remaining notes are on the crystal's structure and ground state.", "The gap in r²SCAN is typically 20 to 30% too narrow, by our tests."], "caution": "Some of these results are doubtful; see the notes after them.", "values": {"infrared_active_lines": 16, "strongest_line_cm-1": 682, "its_intensity_km_per_mol": 2520, "total_intensity_km_per_mol": 7768, "highest_polar_longitudinal_frequency_cm-1": 918, "lines": [{"frequency_cm-1": 40, "symmetry": "E2", "relative_intensity": null, "raman_active": true, "kinetic_energy": "Se 44%, O 23%, Rb 19%", "motion": "shifts SeO₃ groups"}, {"frequency_cm-1": 53, "symmetry": "E2", "relative_intensity": null, "raman_active": true, "kinetic_energy": "O 61%, Rb 21%, Se 16%"}, {"frequency_cm-1": 56, "symmetry": "B2", "relative_intensity": null, "raman_active": false, "kinetic_energy": "O 100%", "motion": "turns SeO₃ groups"}, {"frequency_cm-1": 57, "symmetry": "B1", "relative_intensity": null, "raman_active": false, "kinetic_energy": "Se 54%, O 30%", "motion": "shifts SeO₃ groups"}, {"frequency_cm-1": 58, "symmetry": "A2", "relative_intensity": null, "raman_active": false, "kinetic_energy": "O 100%", "motion": "turns SeO₃ groups"}, {"frequency_cm-1": 65, "symmetry": "E1 (⊥ c)", "relative_intensity": 3, "raman_active": true, "kinetic_energy": "O 76%, Se 19%"}, {"frequency_cm-1": 89, "symmetry": "B1", "relative_intensity": null, "raman_active": false, "kinetic_energy": "Rb 94%"}, {"frequency_cm-1": 90, "symmetry": "A1 (∥ c)", "relative_intensity": 2, "raman_active": true, "kinetic_energy": "Rb 77%"}, {"frequency_cm-1": 94, "symmetry": "E1 (⊥ c)", "relative_intensity": 0, "raman_active": true, "kinetic_energy": "Rb 73%, Se 16%"}, {"frequency_cm-1": 96, "symmetry": "E2", "relative_intensity": null, "raman_active": true, "kinetic_energy": "Rb 59%, O 24%, Se 15%"}, {"frequency_cm-1": 161, "symmetry": "A1 (∥ c)", "relative_intensity": 0, "raman_active": true, "kinetic_energy": "Se 73%, O 20%", "motion": "shifts SeO₃ groups"}, {"frequency_cm-1": 166, "symmetry": "E2", "relative_intensity": null, "raman_active": true, "kinetic_energy": "Se 51%, O 48%", "motion": "turns SeO₃ groups"}, {"frequency_cm-1": 168, "symmetry": "B1", "relative_intensity": null, "raman_active": false, "kinetic_energy": "Se 72%, O 21%", "motion": "shifts SeO₃ groups"}, {"frequency_cm-1": 170, "symmetry": "E1 (⊥ c)", "relative_intensity": 0, "raman_active": true, "kinetic_energy": "Se 52%, O 48%", "motion": "turns SeO₃ groups"}, {"frequency_cm-1": 184, "symmetry": "A2", "relative_intensity": null, "raman_active": false, "kinetic_energy": "O 100%", "motion": "turns SeO₃ groups"}, {"frequency_cm-1": 184, "symmetry": "B2", "relative_intensity": null, "raman_active": false, "kinetic_energy": "O 100%", "motion": "turns SeO₃ groups"}, {"frequency_cm-1": 251, "symmetry": "E1 (⊥ c)", "relative_intensity": 5, "raman_active": true, "kinetic_energy": "O 56%, Sc 30%"}, {"frequency_cm-1": 252, "symmetry": "E2", "relative_intensity": null, "raman_active": true, "kinetic_energy": "O 57%, Sc 28%", "motion": "turns SeO₃ groups"}, {"frequency_cm-1": 283, "symmetry": "E2", "relative_intensity": null, "raman_active": true, "kinetic_energy": "O 63%, Sc 35%"}, {"frequency_cm-1": 284, "symmetry": "E1 (⊥ c)", "relative_intensity": 80, "raman_active": true, "kinetic_energy": "O 64%, Sc 33%"}, {"frequency_cm-1": 285, "symmetry": "A1 (∥ c)", "relative_intensity": 4, "raman_active": true, "kinetic_energy": "Sc 72%"}, {"frequency_cm-1": 295, "symmetry": "B1", "relative_intensity": null, "raman_active": false, "kinetic_energy": "Sc 68%, Se 23%"}, {"frequency_cm-1": 347, "symmetry": "E1 (⊥ c)", "relative_intensity": 7, "raman_active": true, "kinetic_energy": "O 77%", "motion": "bends SeO₃ groups"}, {"frequency_cm-1": 347, "symmetry": "E2", "relative_intensity": null, "raman_active": true, "kinetic_energy": "O 78%", "motion": "bends SeO₃ groups"}, {"frequency_cm-1": 393, "symmetry": "A1 (∥ c)", "relative_intensity": 7, "raman_active": true, "kinetic_energy": "O 71%, Se 29%", "motion": "bends SeO₃ groups"}, {"frequency_cm-1": 415, "symmetry": "B1", "relative_intensity": null, "raman_active": false, "kinetic_energy": "O 79%, Se 21%", "motion": "bends SeO₃ groups"}, {"frequency_cm-1": 417, "symmetry": "E2", "relative_intensity": null, "raman_active": true, "kinetic_energy": "O 84%", "motion": "bends SeO₃ groups"}, {"frequency_cm-1": 417, "symmetry": "E1 (⊥ c)", "relative_intensity": 6, "raman_active": true, "kinetic_energy": "O 84%", "motion": "bends SeO₃ groups"}, {"frequency_cm-1": 547, "symmetry": "A1 (∥ c)", "relative_intensity": 11, "raman_active": true, "kinetic_energy": "O 77%", "motion": "bends SeO₃ groups"}, {"frequency_cm-1": 580, "symmetry": "B1", "relative_intensity": null, "raman_active": false, "kinetic_energy": "O 76%", "motion": "bends SeO₃ groups"}, {"frequency_cm-1": 682, "symmetry": "E1 (⊥ c)", "relative_intensity": 100, "raman_active": true, "kinetic_energy": "O 79%, Se 20%", "motion": "stretches Se–O antisymmetrically"}, {"frequency_cm-1": 683, "symmetry": "E2", "relative_intensity": null, "raman_active": true, "kinetic_energy": "O 80%, Se 20%", "motion": "stretches Se–O antisymmetrically"}, {"frequency_cm-1": 714, "symmetry": "E2", "relative_intensity": null, "raman_active": true, "kinetic_energy": "O 82%, Se 18%", "motion": "stretches Se–O antisymmetrically"}, {"frequency_cm-1": 715, "symmetry": "E1 (⊥ c)", "relative_intensity": 72, "raman_active": true, "kinetic_energy": "O 82%, Se 18%", "motion": "stretches Se–O antisymmetrically"}, {"frequency_cm-1": 809, "symmetry": "B1", "relative_intensity": null, "raman_active": false, "kinetic_energy": "O 91%", "motion": "stretches Se–O symmetrically"}, {"frequency_cm-1": 810, "symmetry": "A1 (∥ c)", "relative_intensity": 0, "raman_active": true, "kinetic_energy": "O 91%", "motion": "stretches Se–O symmetrically"}, {"frequency_cm-1": 899, "symmetry": "A1 (∥ c)", "relative_intensity": 11, "raman_active": true, "kinetic_energy": "O 92%", "motion": "stretches Se–O symmetrically"}, {"frequency_cm-1": 920, "symmetry": "B1", "relative_intensity": null, "raman_active": false, "kinetic_energy": "O 91%", "motion": "stretches Se–O symmetrically"}]}, "structure": {"cell": {"a": 5.622, "c": 12.263}, "sites": [["Rb", "2b", "1/3", "2/3", 0], ["Sc", "2b", "1/3", "2/3", 0.3092], ["Se", "2a", 0, 0, 0.3441], ["Se", "2b", "1/3", "2/3", 0.6527], ["O", "6c", 0.1559, 0.8441, 0.4084], ["O", "6c", 0.4904, 0.5096, 0.7119]], "relaxed_in": "r²SCAN", "starting_structure": "a measured one from the Crystallography Open Database"}, "ground_state": {"method": "r²SCAN", "program": "dft", "energy_above_hull_meV_per_atom": 0, "magnetic_order": "none"}, "notes_on_the_results": {"notes": ["The second strongest line, at 284 cm⁻¹, is 80% as strong as the strongest, so a small error could make them change places.", "The Born charges, as means over directions and each element's atoms, are 1.26 for Rb, 4.43 for Sc, 2.84 for Se and −1.90 for O. A line's dipole needn't follow from the mean Born charges, since their principal values run from 3.01 to 5.14 for Sc, from 1.06 to 3.55 for Se and from −3.96 to −0.90 for O."]}, "run_times": {"this_property": ["r²SCAN DFPT Γ-point phonons, permittivity and Born charges with their ground state (20 atoms, 32 k-points, further k-points of its own for the field's response): 41 s on 16 vCPUs (AMD EPYC)."]}}